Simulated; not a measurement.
{"material": "Sr₀.₅Pb₀.₅TiO₃/KNb₀.₂₅Sb₀.₇₅O₃ on PbTiO₃(001)", "family": "junctions of perovskite oxides", "design": {"substrate": "PbTiO3", "face": "001", "first": "Sr0.5Pb0.5TiO3", "second": "KNb0.25Sb0.75O3"}, "junction": "Sr₀.₅Pb₀.₅TiO₃/KNb₀.₂₅Sb₀.₇₅O₃ on PbTiO₃(001)", "structure": "perovskite", "substrate": "PbTiO₃", "face": "(001)", "method": {"program": "dft", "version": "0.2.0 for most permittivities and relaxations of superlattices", "settings": "PAW at 520 eV. Each layer is relaxed in r²SCAN as a strained bulk crystal. Its band edges are those of a dielectric-dependent hybrid, which is PBE0 with its share of exact exchange set once to the inverse of the layer's electronic permittivity in r²SCAN. r²SCAN adds the shifts from a finer k-mesh and from spin–orbit coupling. The potentials at the atoms of an r²SCAN superlattice line up the two layers, whose middles are held while the interfaces relax, and the barriers are the mean of its two interfaces'."}, "check_against_measurements": {"summary": "The barrier for holes was compared with five measured junctions (Schafranek et al., 2011; Treske et al., 2015; Baniecki et al., 2017; Kim et al., 2019; Hoffmann et al., 2026), which are too few for a verdict. Two of the five are photoemission values that their authors think 0.3 and 0.4 eV too small, and two more junctions were left out since laboratories disagree. Its mean error was 0.58 eV in a value, more than the measured values' mean size of 0.34 eV, and 0.43 eV in a change between two junctions, which beats predicting no change (0.73 eV) only through one of the five. Two barriers calculated as 1.1 eV were measured as 0.16 and 0.30 eV, and one calculated as −0.54 eV as 0.15 eV. HSE06, which hadn't been chosen beforehand, did better on the same five, with 0.37 eV in a value and 0.16 eV in a change. The barrier for electrons did worse than predicting no change, with a mean error of 1.2 eV on six junctions, whose values were derived from valence offsets and gaps, or from tunnelling fits that their authors call underestimates (Kim et al., 2017 and 2019; Cho et al., 2021). Alloys and the gaps are unchecked.", "properties": {"barrier for holes": {"bar": "missed, with too few cases, an error in a change of 0.43 eV, against a bar of 0.35 and 0.73 for predicting no change, and an error in a value of 0.58 eV, against a bar of 0.17", "least_change_taken_as_resolved": "0.75 eV"}}, "failed": {"barrier for electrons": "an error in a change of 0.83 eV, against a bar of 0.13 and 0.27 for predicting no change"}}, "warnings": "An alloy is one small ordered cell, the interfaces are undoped, and the atoms don't vibrate. Whether a layer could be grown, or would relax its strain, separate or take another structure, is untested. Each bulk layer keeps a centre of inversion, so a ferroelectric is calculated unpolarised. The superlattice's free planes can polarise. In five junctions with a titanate, barring their moves in the plane changed the r²SCAN line-up by up to 0.05 eV. Relaxed in the DFT code's r²SCAN, eleven alloys' lattice constants lay from 0.1% below to 0.8% above the interpolated ones, so an alloy's strains can be out by that much. Two B cations in equal amounts are in rock-salt order, whose gap may be far from a random alloy's. The layers share an AO plane at one interface and a BO₂ plane at the other, and the barriers are the mean of the two. Those planes leave no charge even where the cations' valences differ, so any electron gas is left out.", "definitions": "The barrier for electrons is the second layer's conduction edge less the first's, and that for holes is the first's valence edge less the second's. Of the four methods, the last is the result, and the only one that the check against measurements speaks of. The substrate only sets the lattice in the plane. Strain is positive under tension, against a lattice that in an alloy is interpolated linearly between calculated ones.", "barriers_from_the_first_layer_into_the_second_eV": {"r²SCAN": {"electrons": -0.898, "holes": 0.944}, "HSE06": {"electrons": -1.166, "holes": 1.397}, "dielectric-dependent hybrid": {"electrons": -0.891, "holes": 1.747}, "that hybrid with spin–orbit coupling": {"electrons": -0.861, "holes": 1.757}}, "calculated_alignment": "staggered (type II)", "layers": [{"material": "Sr₀.₅Pb₀.₅TiO₃", "is_an_ordered_model_of_an_alloy": true, "strains_along_the_cell_vectors_in_the_plane_percent": [0.36, 0.36], "principal_strains_in_the_plane_percent": [0.36, 0.36], "strain_along_the_growth_percent": -0.26, "mean_bonds_A": {"Ti–O": 1.966}, "mean_B_O_B_angles_degrees": {"in the plane": 174.8, "across the plane": 172.9}, "electronic_permittivity_r2scan": 6.54, "share_of_exact_exchange": 0.153, "orbitals_of_the_edges_r2scan": {"valence": {"O 2p": 0.739, "Pb 6s": 0.259}, "conduction": {"Ti 3d": 0.995}}, "gap_eV": {"r²SCAN": 1.828, "HSE06": 2.64, "dielectric-dependent hybrid": 2.61, "that hybrid with spin–orbit coupling": 2.577}, "structure_before_relaxing_A": {"symbols": ["O", "O", "O", "O", "O", "O", "O", "O", "O", "O", "O", "O", "Ti", "Ti", "Ti", "Ti", "Sr", "Pb", "Sr", "Pb"], "cell": [[5.564, 0.0, 0.0], [0.0, 5.564, 0.0], [0.0, 0.0, 7.823079]], "positions": [[1.2519, 1.5301, -0.195587], [4.0339, 1.2519, 0.195587], [1.5301, 4.3121, -0.195587], [4.3121, 4.0339, 0.195587], [0.278186, 0.0, 1.95577], [2.503814, 2.782, 1.95577], [1.2519, 1.5301, 4.107127], [4.0339, 1.2519, 3.715953], [1.5301, 4.3121, 4.107127], [4.3121, 4.0339, 3.715953], [-0.278186, 0.0, 5.867309], [3.060186, 2.782, 5.867309], [0.0, 0.0, 0.0], [2.782, 2.782, 0.0], [0.0, 0.0, 3.91154], [2.782, 2.782, 3.91154], [2.782, 0.0, 1.95577], [0.0, 2.782, 1.95577], [2.782, 0.0, 5.867309], [0.0, 2.782, 5.867309]]}, "structure_after_relaxing_A": {"symbols": ["O", "O", "O", "O", "O", "O", "O", "O", "O", "O", "O", "O", "Ti", "Ti", "Ti", "Ti", "Sr", "Pb", "Sr", "Pb"], "cell": [[5.564, 0.0, 0.0], [0.0, 5.564, 0.0], [0.0, 0.0, 7.819474]], "positions": [[1.405272, 1.376821, 7.730136], [4.156549, 1.374737, 0.08305], [1.407451, 4.189263, 7.736424], [4.158728, 4.187179, 0.089337], [0.122083, 0.003953, 1.954868], [2.662996, 2.777224, 1.954868], [1.405272, 1.376821, 3.999074], [4.156549, 1.374737, 3.826687], [1.407451, 4.189263, 3.992787], [4.158728, 4.187179, 3.820399], [5.441917, -0.003953, 5.864605], [2.901004, 2.786776, 5.864605], [-0.0, 0.0, 0.0], [2.782, 2.782, 0.0], [-0.0, 0.0, 3.909737], [2.782, 2.782, 3.909737], [2.779067, -0.000104, 1.954868], [-0.010049, 2.781115, 1.954868], [2.784933, 0.000104, 5.864605], [0.010049, 2.782885, 5.864605]]}}, {"material": "KNb₀.₂₅Sb₀.₇₅O₃", "is_an_ordered_model_of_an_alloy": true, "strains_along_the_cell_vectors_in_the_plane_percent": [-0.96, -0.96], "principal_strains_in_the_plane_percent": [-0.96, -0.96], "strain_along_the_growth_percent": 0.24, "mean_bonds_A": {"Nb–O": 1.979, "Sb–O": 1.974}, "mean_B_O_B_angles_degrees": {"in the plane": 180.0, "across the plane": 180.0}, "electronic_permittivity_r2scan": 4.26, "share_of_exact_exchange": 0.235, "orbitals_of_the_edges_r2scan": {"valence": {"O 2p": 1.0}, "conduction": {"O 2s": 0.191, "O 2p": 0.257, "Nb 5s": 0.024, "Nb 4d": 0.011, "Sb 5s": 0.499, "K 4s": 0.011}}, "gap_eV": {"r²SCAN": 1.874, "HSE06": 2.871, "dielectric-dependent hybrid": 3.466, "that hybrid with spin–orbit coupling": 3.473}, "structure_before_relaxing_A": {"symbols": ["O", "O", "O", "O", "O", "O", "O", "O", "O", "O", "O", "O", "Nb", "Sb", "Sb", "Sb", "K", "K", "K", "K"], "cell": [[5.564, 0.0, 0.0], [0.0, 5.564, 0.0], [0.0, 0.0, 7.991176]], "positions": [[1.2519, 1.5301, -0.199781], [4.0339, 1.2519, 0.199781], [1.5301, 4.3121, -0.199781], [4.3121, 4.0339, 0.199781], [0.278198, 0.0, 1.997794], [2.503802, 2.782, 1.997794], [1.2519, 1.5301, 4.195368], [4.0339, 1.2519, 3.795807], [1.5301, 4.3121, 4.195368], [4.3121, 4.0339, 3.795807], [-0.278198, 0.0, 5.993382], [3.060198, 2.782, 5.993382], [0.0, 0.0, 0.0], [2.782, 2.782, 0.0], [0.0, 0.0, 3.995588], [2.782, 2.782, 3.995588], [2.782, 0.0, 1.997794], [0.0, 2.782, 1.997794], [2.782, 0.0, 5.993382], [0.0, 2.782, 5.993382]]}, "structure_after_relaxing_A": {"symbols": ["O", "O", "O", "O", "O", "O", "O", "O", "O", "O", "O", "O", "Nb", "Sb", "Sb", "Sb", "K", "K", "K", "K"], "cell": [[5.564, 0.0, 0.0], [0.0, 5.564, 0.0], [-1.6e-05, 5.3e-05, 7.964111]], "positions": [[1.392771, 1.392715, 7.96416], [4.171328, 1.39278, -4e-05], [1.392656, 4.171273, 7.964151], [4.171213, 4.171338, -4.9e-05], [-6.6e-05, -5e-06, 1.996544], [2.782028, 2.782017, 1.995676], [1.391216, 1.392602, 3.981999], [4.17143, 1.391257, 3.982106], [1.392554, 4.172796, 3.982005], [4.172769, 4.171451, 3.982112], [5.56405, 5.8e-05, 5.967567], [2.781956, 2.782035, 5.968435], [0.0, -0.0, -0.0], [2.782, 2.782, -0.0], [-8e-06, 2.6e-05, 3.982056], [2.781992, 2.782026, 3.982056], [2.781988, 0.0, 1.998408], [-3e-05, 2.781995, 1.998388], [2.781997, 5.2e-05, 5.965703], [1.5e-05, 2.782058, 5.965724]]}}], "superlattice": {"thicknesses_A": {"KNb₀.₂₅Sb₀.₇₅O₃": 21.9, "Sr₀.₅Pb₀.₅TiO₃": 25.4}, "atoms_held": [1, 3, 6, 8, 11, 14, 17, 20, 23, 26, 29, 31, 34, 36, 39, 42, 45, 48, 51, 53, 56, 59, 63, 66, 70, 73, 76, 79, 82, 85, 89, 92, 95, 98, 102, 105, 108, 111, 115, 118], "structure_before_relaxing_A": {"symbols": ["O", "O", "O", "O", "O", "O", "O", "O", "O", "O", "O", "O", "O", "O", "O", "O", "O", "O", "O", "O", "O", "O", "O", "O", "O", "O", "O", "O", "O", "O", "O", "O", "O", "Nb", "Nb", "Nb", "Sb", "Sb", "Sb", "Sb", "Sb", "Sb", "Sb", "Sb", "K", "K", "K", "K", "K", "K", "K", "K", "K", "K", "K", "O", "O", "O", "O", "O", "O", "O", "O", "O", "O", "O", "O", "O", "O", "O", "O", "O", "O", "O", "O", "O", "O", "O", "O", "O", "O", "O", "O", "O", "O", "O", "O", "O", "O", "O", "O", "O", "O", "O", "Ti", "Ti", "Ti", "Ti", "Ti", "Ti", "Ti", "Ti", "Ti", "Ti", "Ti", "Ti", "Ti", "Sr", "Sr", "Sr", "Pb", "Pb", "Pb", "Sr", "Sr", "Sr", "Sr", "Pb", "Pb", "Pb"], "cell": [[5.564, 0.0, 0.0], [0.0, 5.564, 0.0], [-4.4e-05, 0.000146, 47.314596]], "positions": [[1.392787, 1.392662, 4.9e-05], [1.392771, 1.392715, 7.96416], [1.392755, 1.392768, 15.928271], [4.171312, 1.392833, 7.964071], [4.171296, 1.392886, 15.928182], [1.392672, 4.17122, 4e-05], [1.392656, 4.171273, 7.964151], [1.39264, 4.171326, 15.928262], [4.171197, 4.171391, 7.964062], [4.171181, 4.171444, 15.928173], [5.563934, 5.563995, 1.996544], [5.563918, 4.8e-05, 9.960655], [5.563902, 0.000101, 17.924766], [2.782028, 2.782017, 1.995676], [2.782012, 2.78207, 9.959787], [2.781996, 2.782123, 17.923898], [1.391216, 1.392602, 3.981999], [1.3912, 1.392655, 11.94611], [1.391184, 1.392708, 19.910221], [4.17143, 1.391257, 3.982106], [4.171414, 1.39131, 11.946217], [4.171398, 1.391363, 19.910328], [1.392554, 4.172796, 3.982005], [1.392538, 4.172849, 11.946116], [1.392522, 4.172902, 19.910227], [4.172769, 4.171451, 3.982112], [4.172753, 4.171504, 11.946223], [4.172737, 4.171557, 19.910334], [5e-05, 5.8e-05, 5.967567], [3.4e-05, 0.000111, 13.931678], [2.781956, 2.782035, 5.968435], [2.78194, 2.782088, 13.932546], [2.781924, 2.782141, 21.896657], [-0.0, 0.0, -0.0], [5.563984, 5.3e-05, 7.964111], [5.563968, 0.000106, 15.928222], [2.781984, 2.782053, 7.964111], [2.781968, 2.782106, 15.928222], [5.563992, 2.6e-05, 3.982056], [5.563976, 7.9e-05, 11.946167], [5.56396, 0.000132, 19.910278], [2.781992, 2.782026, 3.982056], [2.781976, 2.782079, 11.946167], [2.78196, 2.782132, 19.910278], [2.781988, 5.564, 1.998408], [2.781972, 5.3e-05, 9.962519], [2.781956, 0.000106, 17.92663], [5.56397, 2.781995, 1.998388], [5.563954, 2.782048, 9.962499], [5.563938, 2.782101, 17.92661], [2.781997, 5.2e-05, 5.965703], [2.781981, 0.000105, 13.929814], [1.5e-05, 2.782058, 5.965724], [-1e-06, 2.782111, 13.929835], [-1.7e-05, 2.782164, 21.893946], [1.405228, 1.376967, 23.766836], [1.405228, 1.376967, 31.58631], [1.405228, 1.376967, 39.405784], [4.156505, 1.374883, 23.939224], [4.156505, 1.374883, 31.758698], [4.156505, 1.374883, 39.578172], [4.156549, 1.374737, 0.08305], [1.407407, 4.189409, 23.773124], [1.407407, 4.189409, 31.592598], [1.407407, 4.189409, 39.412072], [4.158684, 4.187325, 23.945511], [4.158684, 4.187325, 31.764985], [4.158684, 4.187325, 39.584459], [4.158728, 4.187179, 0.089337], [0.122039, 0.004099, 25.811042], [0.122039, 0.004099, 33.630516], [0.122039, 0.004099, 41.44999], [2.662952, 2.77737, 25.811042], [2.662952, 2.77737, 33.630516], [2.662952, 2.77737, 41.44999], [1.405228, 1.376967, 27.855248], [1.405228, 1.376967, 35.674722], [1.405228, 1.376967, 43.494196], [4.156505, 1.374883, 27.682861], [4.156505, 1.374883, 35.502335], [4.156505, 1.374883, 43.321809], [1.407407, 4.189409, 27.848961], [1.407407, 4.189409, 35.668435], [1.407407, 4.189409, 43.487909], [4.158684, 4.187325, 27.676573], [4.158684, 4.187325, 35.496047], [4.158684, 4.187325, 43.315521], [5.441873, 5.560193, 21.901305], [5.441873, 5.560193, 29.720779], [5.441873, 5.560193, 37.540253], [5.441873, 5.560193, 45.359727], [2.90096, 2.786922, 29.720779], [2.90096, 2.786922, 37.540253], [2.90096, 2.786922, 45.359727], [5.563956, 0.000146, 23.856174], [5.563956, 0.000146, 31.675648], [5.563956, 0.000146, 39.495122], [2.781956, 2.782146, 23.856174], [2.781956, 2.782146, 31.675648], [2.781956, 2.782146, 39.495122], [2.782, 2.782, 0.0], [5.563956, 0.000146, 27.765911], [5.563956, 0.000146, 35.585385], [5.563956, 0.000146, 43.404859], [2.781956, 2.782146, 27.765911], [2.781956, 2.782146, 35.585385], [2.781956, 2.782146, 43.404859], [2.779023, 5.564042, 25.811042], [2.779023, 5.564042, 33.630516], [2.779023, 5.564042, 41.44999], [5.553907, 2.781261, 25.811042], [5.553907, 2.781261, 33.630516], [5.553907, 2.781261, 41.44999], [2.784889, 0.00025, 21.901305], [2.784889, 0.00025, 29.720779], [2.784889, 0.00025, 37.540253], [2.784889, 0.00025, 45.359727], [0.010005, 2.783031, 29.720779], [0.010005, 2.783031, 37.540253], [0.010005, 2.783031, 45.359727]]}, "structure_after_relaxing_A": {"symbols": ["O", "O", "O", "O", "O", "O", "O", "O", "O", "O", "O", "O", "O", "O", "O", "O", "O", "O", "O", "O", "O", "O", "O", "O", "O", "O", "O", "O", "O", "O", "O", "O", "O", "Nb", "Nb", "Nb", "Sb", "Sb", "Sb", "Sb", "Sb", "Sb", "Sb", "Sb", "K", "K", "K", "K", "K", "K", "K", "K", "K", "K", "K", "O", "O", "O", "O", "O", "O", "O", "O", "O", "O", "O", "O", "O", "O", "O", "O", "O", "O", "O", "O", "O", "O", "O", "O", "O", "O", "O", "O", "O", "O", "O", "O", "O", "O", "O", "O", "O", "O", "O", "Ti", "Ti", "Ti", "Ti", "Ti", "Ti", "Ti", "Ti", "Ti", "Ti", "Ti", "Ti", "Ti", "Sr", "Sr", "Sr", "Pb", "Pb", "Pb", "Sr", "Sr", "Sr", "Sr", "Pb", "Pb", "Pb"], "cell": [[5.564, 0.0, 0.0], [0.0, 5.564, 0.0], [-4.4e-05, 0.000146, 47.314596]], "positions": [[1.408884, 1.391718, -0.079066], [1.392771, 1.392715, 7.96416], [1.39093, 1.393414, 15.927053], [4.171312, 1.392833, 7.964071], [4.170829, 1.393472, 15.932717], [1.409864, 4.177146, -0.077144], [1.392656, 4.171273, 7.964151], [1.390792, 4.170508, 15.927251], [4.171197, 4.171391, 7.964062], [4.170714, 4.170694, 15.932838], [5.580089, 5.565948, 2.017342], [5.563918, 4.8e-05, 9.960655], [5.571106, 0.000234, 17.925428], [2.769414, 2.782622, 1.994504], [2.782012, 2.78207, 9.959787], [2.76871, 2.781665, 17.922869], [1.390815, 1.392278, 3.991983], [1.3912, 1.392655, 11.94611], [1.415329, 1.365556, 19.949963], [4.174212, 1.391194, 3.979533], [4.171414, 1.39131, 11.946217], [4.144295, 1.365802, 19.920272], [1.391947, 4.174631, 3.991479], [1.392538, 4.172849, 11.946116], [1.417089, 4.200012, 19.949321], [4.175091, 4.173707, 3.978979], [4.172753, 4.171504, 11.946223], [4.146223, 4.196069, 19.919147], [-0.002444, 0.000369, 5.977279], [3.4e-05, 0.000111, 13.931678], [2.786291, 2.782652, 5.970181], [2.78194, 2.782088, 13.932546], [2.800878, 2.782817, 21.859383], [-0.002273, 0.000202, 0.041542], [5.563984, 5.3e-05, 7.964111], [5.56423, 6.3e-05, 15.925255], [2.781984, 2.782053, 7.964111], [2.780725, 2.782025, 15.924367], [5.56583, 0.00092, 3.996952], [5.563976, 7.9e-05, 11.946167], [5.560803, -0.000146, 19.910918], [2.782093, 2.782875, 3.980722], [2.781976, 2.782079, 11.946167], [2.781204, 2.781937, 19.906524], [2.78375, 5.5652, 1.985072], [2.781972, 5.3e-05, 9.962519], [2.780212, -5.5e-05, 17.918682], [5.565239, 2.782979, 1.976885], [5.563954, 2.782048, 9.962499], [5.561253, 2.78196, 17.935682], [2.782855, 0.000514, 5.965141], [2.781981, 0.000105, 13.929814], [0.000277, 2.782474, 5.964911], [-1e-06, 2.782111, 13.929835], [-0.002208, 2.78194, 21.973429], [1.418628, 1.360215, 23.851832], [1.405228, 1.376967, 31.58631], [1.406538, 1.373261, 39.415891], [4.144007, 1.364585, 23.911514], [4.156505, 1.374883, 31.758698], [4.162616, 1.375157, 39.567493], [4.160034, 1.391628, -0.030322], [1.418067, 4.202896, 23.854109], [1.407407, 4.189409, 31.592598], [1.404899, 4.190905, 39.420923], [4.143778, 4.199106, 23.913325], [4.158684, 4.187325, 31.764985], [4.160815, 4.192562, 39.57277], [4.160768, 4.175361, -0.028181], [0.060863, 0.002152, 25.806837], [0.122039, 0.004099, 33.630516], [0.09663, 0.004888, 41.448619], [2.715251, 2.779766, 25.806614], [2.662952, 2.77737, 33.630516], [2.693026, 2.78018, 41.441416], [1.40376, 1.374784, 27.833761], [1.405228, 1.376967, 35.674722], [1.409162, 1.375188, 43.454826], [4.153251, 1.374678, 27.710545], [4.156505, 1.374883, 35.502335], [4.164766, 1.375211, 43.349585], [1.40434, 4.190122, 27.82953], [1.407407, 4.189409, 35.668435], [1.41047, 4.194337, 43.450863], [4.153823, 4.18911, 27.706157], [4.158684, 4.187325, 35.496047], [4.165661, 4.192325, 43.345915], [5.53013, 5.563149, 21.859344], [5.455788, 5.560475, 29.72115], [5.441873, 5.560193, 37.540253], [5.512045, 5.564567, 45.356498], [2.882359, 2.785886, 29.720798], [2.90096, 2.786922, 37.540253], [2.842214, 2.786096, 45.351766], [5.574631, 0.000321, 23.880252], [5.563956, 0.000146, 31.675648], [5.56054, 0.001449, 39.472893], [2.776294, 2.781758, 23.876069], [2.781956, 2.782146, 31.675648], [2.785327, 2.783633, 39.507815], [2.787853, 2.782564, 0.08176], [5.557856, -0.000293, 27.772257], [5.563956, 0.000146, 35.585385], [5.571087, 0.000561, 43.360909], [2.78771, 2.782136, 27.769805], [2.781956, 2.782146, 35.585385], [2.779739, 2.782814, 43.440626], [2.778215, 5.564112, 25.813909], [2.779023, 5.564042, 33.630516], [2.781726, 5.565686, 41.445935], [5.552243, 2.782372, 25.75289], [5.553907, 2.781261, 33.630516], [5.561918, 2.782968, 41.43514], [2.787507, -0.000337, 22.01436], [2.782991, 1.3e-05, 29.717398], [2.784889, 0.00025, 37.540253], [2.786751, 0.001063, 45.346422], [0.014857, 2.781624, 29.699048], [0.010005, 2.783031, 37.540253], [-0.001037, 2.781691, 45.318879]]}}, "run_times": ["r²SCAN relaxation of a strained layer in the DFT code, 4 runs (20 atoms): 38 to 80 s each on 16 vCPUs (Intel Xeon).", "r²SCAN bands and permittivity of a strained layer in the DFT code (20 atoms): 130 s on 16 vCPUs (Intel Xeon).", "r²SCAN, HSE06, dielectric-dependent hybrid and spin–orbit levels of a strained layer in the DFT code, 2 runs (20 atoms): 228 to 320 s each on 16 vCPUs (Intel Xeon).", "r²SCAN bands and permittivity of a strained layer in the DFT code (20 atoms): 704 s on 16 vCPUs (Intel Xeon).", "r²SCAN relaxation of the superlattice (120 atoms): 378 s on 16 vCPUs (Intel Xeon)."]}